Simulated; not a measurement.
{"formula": "Mn6Ni16Si7", "space_group": "Fm-3m", "property": "Bader charges", "method": {"name": "r²SCAN, with Bader's analysis of the density", "program": "our DFT code", "known_error": "In our tests on over 100 crystals, our DFT code's and VASP's mean charges of an element differed by 0.01 e in the median, and by about 0.3 e at most, in perchlorates, where our DFT code's match a calculation with all the electrons."}, "notes": ["Sites are numbered by element in the order of the structure's list, and are given only where an element's atoms differ by 0.05 e or more.", "A Bader charge is not an oxidation state: in a salt it's usually smaller, and in an alloy it also counts how the atoms share the space.", "Our own script averages the atoms' charges, and gives any maximum of the density on a bond between two like atoms of a non-metal or metalloid to those atoms.", "Electrons between the atoms, as in an electride, count as an atom's unless the density has a maximum there.", "The remaining notes are on the crystal's structure and ground state.", "r²SCAN can give a metal moments that are too large, or that the real one lacks, and can choose the wrong order."], "caution": "The crystal's structure or ground state is in some doubt; see the notes after the results.", "values": {"mean_charges_e": {"Mn": 0.82, "Ni": -0.48, "Si": 0.4}, "charges_of_unlike_sites_e": {"Ni1": -0.32, "Ni2": -0.64, "Si1": 0.61, "Si2": 0.36}, "mean_basin_volumes_Å3": {"Mn": 11.9, "Ni": 11.8, "Si": 10.9}}, "structure": {"cell": {"a": 11.044}, "sites": [["Mn", "24e", 0.3007, 0, 0], ["Ni", "32f", 0.1179, 0.1179, 0.1179], ["Ni", "32f", 0.3337, 0.3337, 0.3337], ["Si", "4a", 0, 0, 0], ["Si", "24d", 0, 0.25, 0.25]], "relaxed_in": "r²SCAN", "starting_structure": "a measured one from the Crystallography Open Database"}, "ground_state": {"method": "r²SCAN", "program": "our DFT code", "energy_above_hull_meV_per_atom": 0, "magnetic_order": "antiferromagnetic"}, "notes_on_the_results": {"notes": ["The remaining notes are on the crystal's structure and ground state.", "In its magnetic order, a distortion shifts atoms by up to 0.05 Å, which is averaged out in the structure that is given."]}, "run_times": {"this_property": ["Our DFT code, r²SCAN single point with Bader charges (58 atoms, 150 k-points, spin-polarised): 7.3 min on 16 vCPUs (AMD EPYC)."]}}